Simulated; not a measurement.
{"formula": "Ti5PdPt4", "space_group": "P4/mmm", "property": "magnetic ground state among collinear orders", "method": {"name": "r²SCAN", "program": "dft", "known_error": "On metals with no moment on V to Ni or in an f shell in our tests, it told rightly whether a magnet has a net moment or is an antiferromagnet in 4 of 7, gave moments to 7 of 18 that have no magnetic order, and made weak magnets' moments several times too large. Its competing phases and elements may have used any of our builds. Put on one zero, their energies agreed within 0.13 meV per atom in nine of ten, but about one magnetic run in fifty ended in another state."}, "notes": ["The moments are spins alone, and a site's is that within a sphere whose radius is about 0.4 of its atom's shortest bond.", "A label such as Ti1 counts that element's sites, in the structure's order.", "The values with spin–orbit coupling rest on a further run, with no atom moved and the spins started along c. All the others leave it out.", "r²SCAN can give a metal moments that are too large, or that the real one lacks, and can choose the wrong order."], "caution": "Some of these results are doubtful; see the notes after them.", "structure": {"cell": {"a": 2.819, "c": 19.363}, "sites": [["Ti", "1a", 0, 0, 0], ["Ti", "2g", 0, 0, 0.2001], ["Ti", "2g", 0, 0, 0.3994], ["Pd", "1d", 0.5, 0.5, 0.5], ["Pt", "2h", 0.5, 0.5, 0.0998], ["Pt", "2h", 0.5, 0.5, 0.3004]], "relaxed_in": "r²SCAN", "starting_structure": "a calculated one from the Alexandria database"}, "values": {"magnetic_order": "antiferromagnetic", "kind_of_order_is_decided_in_this_method": false, "net_moment_μB_per_formula_unit": 0.0, "site_moments_μB": {"Ti1": [0.62, -0.62], "Ti2": [0.63, -0.63], "Ti3": [0.63, -0.63]}, "with_spin_orbit": {"sizes_of_spin_moments_μB": {"Ti": 0.6}}, "without_it_on_the_same_k_points": {"sizes_of_spin_moments_μB": {"Ti": 0.61}}, "list_of_orders": [{"order": "the ground state's order (spins opposed in all of the Ti2–Ti3 pairs at 3.86 Å, all of the Ti1–Ti2 pairs at 3.87 Å and all of the Ti3–Ti3 pairs at 3.89 Å)", "energy_meV_per_magnetic_atom": -11.2}, {"order": "spins opposed in all of the Ti2–Ti3 pairs at 3.86 Å, all of the Ti1–Ti2 pairs at 3.87 Å and none of the Ti3–Ti3 pairs at 3.89 Å", "energy_meV_per_magnetic_atom": -7.9}, {"order": "spins opposed in half of the Ti2–Ti3 pairs at 3.86 Å, all of the Ti1–Ti2 pairs at 3.87 Å and all of the Ti3–Ti3 pairs at 3.89 Å", "energy_meV_per_magnetic_atom": -7.0}, {"order": "parallel spins", "energy_meV_per_magnetic_atom": 0}]}, "ground_state": {"method": "r²SCAN", "program": "dft", "energy_above_hull_meV_per_atom": 22}, "notes_on_the_results": {"notes": ["By their coarse meshes of k-points, the list's energies can be several meV off.", "The magnetic order is undecided, since the lowest states are too close to rank with confidence. One of them has a net moment of 0.8 μB per formula unit, and the values are for another. Spins are parallel out to 2.82 Å, and opposed in all of the Ti2–Ti3 pairs at 3.86 Å and in all of the Ti1–Ti2 pairs at 3.87 Å. The spins form alternating (001) layers, 3.9 Å apart.", "This is the lowest state found from 31 collinear starts. The list's distances and energies, per Ti, are from rougher runs with fewer k-points, on the structure relaxed from parallel spins. With the full k-points, and relaxed only where that promised a gain, this state lies 11.4 meV per Ti below parallel spins. Relaxing this order promised next to no gain, so its structure is the one to which the parallel start relaxed. The list leaves out further states, from −6.6 up."]}}